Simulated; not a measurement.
{"formula": "Sr2Cu2CoAlO7", "space_group": "Ima2", "property": "refractive index and optical absorption", "method": {"name": "r²SCAN+U by independent particles, moved to HSE06's gap, without excitons, local fields, phonons or spin–orbit coupling", "program": "dft", "known_error": "We have no test on magnets, and in our tests on 54 other crystals with direct gaps over 1.2 eV, it missed the refractive index measured below the gap by 3% on average."}, "notes": ["The onsets share the error of HSE06's gap. In our tests on 44 magnetic insulators of 3d metals, HSE06 missed the measured gap, mostly an edge of absorption, by 0.7 eV on average, and was usually too wide.", "Coordinates of k are in the reciprocal axes of the conventional cell.", "The remaining notes are on the crystal's structure and ground state.", "r²SCAN binds monovalent Cu in oxides too weakly against divalent Cu and the metal, by about 0.1 eV for each Cu atom in our test against measurement. So it makes Cu₂O unstable against CuO and Cu, though the real one is stable.", "r²SCAN+U can choose the wrong magnetic order, or give one to a crystal that really has none."], "caution": "Some of these results are doubtful; see the notes after them.", "values": {"refractive_index_at_long_wavelengths": 2.11, "electronic_permittivity": 4.46, "refractive_index_at_589_nm": 2.24, "refractive_index_at_589_nm_by_polarisation": {"along a": 2.04, "along b": 2.33, "along c": 2.33}, "birefringence_at_long_wavelengths": 0.192, "birefringence_at_589_nm": 0.292, "abbe_number": 9.9, "onset_of_direct_absorption_at_1_per_μm_eV": 3.31, "onset_above_band_gap_eV": 0.0, "onset_of_direct_absorption_at_10_per_μm_eV": 3.42, "direct_absorption_at_589_nm_per_μm": 0, "efficiency_of_an_ideal_solar_cell_0.5_μm_thick_by_direct_absorption_percent": 2.1}, "structure": {"cell": {"a": 22.695, "b": 5.323, "c": 5.274}, "sites": [["Sr", "8c", 0.1498, 0.0096, 0], ["Cu", "8c", 0.0596, 0.5006, 0.0069], ["Co", "4b", 0.25, 0.5609, 0.9636], ["Al", "4a", 0, 0, 0.0064], ["O", "4b", 0.25, 0.6064, 0.6034], ["O", "8c", 0.0542, 0.1786, 0.1856], ["O", "8c", 0.0548, 0.6777, 0.3298], ["O", "8c", 0.1725, 0.0242, 0.5145]], "relaxed_in": "r²SCAN+U (U = 2.3 eV on Co)", "starting_structure": "a calculated one from the Materials Project"}, "ground_state": {"method": "r²SCAN+U", "program": "dft", "energy_above_hull_meV_per_atom": 87, "magnetic_order": "antiferromagnetic"}, "notes_on_the_results": {"notes": ["Every transition is moved up by 1.99 eV, which makes the least direct gap 3.31 eV, as in HSE06. That is also its band gap.", "The transition across r²SCAN+U's least direct gap, at a point near k = (1, 0.45, 0.44), is weak: its Kane energy 2|p|²/m is 0.01 eV, as a mean over polarisations (0.00 along a, 0.03 along b and 0.02 along c). No transition at that point up to 3.0 eV higher has a mean Kane energy of 1 eV.", "The polarisations' onsets lie close together: their spread, from where one reaches 1 per μm to where all do, is 0.07 eV.", "Up to 10 eV, the mean ε₂, smoothed by 0.1 eV, has peaks of 8.5 at 3.6 eV and 3.1 at 5.5 eV.", "The shift exceeds the gap that it corrects, so the strength of the absorption near the edge is uncertain. Where that absorption is strong, the index is uncertain too, even at long wavelengths. In a magnet one shift for all transitions is crude, and those within an ion's own shell, which colour many such crystals, are missing.", "The remaining notes are on the crystal's structure and ground state.", "One compound that might be among its lowest competing phases, Cu₅Co₁₉O₃₂ (structure by analogy, space group R3m, with 56 atoms in its primitive cell), went uncalculated, so the energy above the hull may be too low.", "The crystal has moments on Cu, which has no U, and in our tests on such compounds the gap in r²SCAN+U was typically a third of HSE06's."]}, "run_times": {"this_property": ["HSE06 single point with band energies (26 atoms, 25 k-points, bands at 7 k-points, spin-polarised): 1.8 min on 16 vCPUs (AMD EPYC).", "r²SCAN+U single point with independent-particle optics (26 atoms, 147 k-points, 222 bands, k·p interpolation between the k-points, spin-polarised): 3.2 min on 16 vCPUs (AMD EPYC).", "r²SCAN+U single point with independent-particle optics (26 atoms, 147 k-points, 1 k-point for the optics, 63 empty bands, spin-polarised): 2.9 min on 16 vCPUs (AMD EPYC).", "Together these used 2.1 vCPU-hours."]}}